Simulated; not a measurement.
{"formula": "TiNiB", "space_group": "Cmcm", "property": "optical response and colour of a metal", "method": {"name": "r²SCAN", "program": "dft", "known_error": "In our tests on 21 metals, its reflectance near 633 nm missed the measured one by 4 percentage points in the median, but by 19 to 28 in copper, TiN and AuAl₂, and in an earlier test by 38 in VN."}, "notes": ["The spectrum is that of independent particles, without local fields or spin–orbit coupling. The free electrons' damping isn't calculated, but taken as 0.1 eV. The transitions between bands are smeared by 0.1 eV, and their lifetimes, which would smooth peaks and dips, are left out.", "A reflectance is a flat surface's at normal incidence, and the colour is that of its mirror reflection in daylight. They and ε are means over polarisations. The film is free-standing and has that mean ε, and the sunlight is AM1.5G. The sphere is far smaller than the wavelength, and a value for a range is a mean over photon energy.", "The lowest plasmon is taken as the first energy at which ε₁ rises through zero with an ε₂ under 2, or under 5 if that zero is sharp. The strongest peak of energy loss can lie far higher. Over 8 eV ε₁ often grazes zero, so the plasmon can be many eV wide, and another zero could have counted. Its energy hasn't been tested against measurement."], "values": {"unscreened_plasma_energy_of_free_electrons_eV": 4.32, "least_unscreened_plasma_energy_over_polarisations_eV": 1.59, "polarisation_of_plasmon_and_onset": "along a", "lowest_plasmon_eV": 18.59, "interband_onset_eV": null, "reflectance_percent": {"450 nm": 53, "550 nm": 53, "633 nm": 51, "650 nm": 51}, "permittivity_at_633_nm": {"ε1": 7.1, "ε2": 24}, "interband_ε2": {"0.5 eV": 37, "0.75 eV": 25, "1 eV": 19, "1.25 eV": 23, "1.5 eV": 23, "2 eV": 23, "3 eV": 19, "5 eV": 8.9}, "colour_CIELAB": {"L*": 78, "a*": -2, "b*": 0, "C*": 2}, "sunlight_absorbed_by_an_opaque_piece_percent": 44, "daylight_through_a_10_nm_film_percent": 19, "width_of_hyperbolic_range_eV": 0.4, "absorption_of_a_small_sphere_in_water_um2_per_um3": {"400 to 700 nm": 11, "700 to 1350 nm": 5.0}, "mean_interband_ε2_from_800_to_2500_nm": 24}, "structure": {"cell": {"a": 3.159, "b": 13.119, "c": 3.009}, "sites": [["Ti", "4c", 0, 0.0999, 0.25], ["Ni", "4c", 0, 0.2993, 0.25], ["B", "4c", 0, 0.4656, 0.25]], "relaxed_in": "r²SCAN", "starting_structure": "a calculated one from the Alexandria database"}, "ground_state": {"method": "r²SCAN", "program": "dft", "energy_above_hull_meV_per_atom": 68, "magnetic_order": "none"}, "notes_on_the_results": {"notes": ["The free electrons' plasma energy is 4.32 eV (5.2 along a, 1.6 along b and 5.2 along c). The plasmon is given for light polarised along a, where the crystal conducts best. That polarisation's ε₁ first rises through zero at 1.74 eV, but with an ε₂ of 14 that is too damped to count as a plasmon. The lowest zero that is sharp, or has little loss, is the plasmon at 18.59 eV.", "Up to 8 eV, the mean ε₂ of the transitions between bands has a local peak of 24 at 1.7 eV. For light polarised along a, the ε₂ of the transitions between bands is already over 1 at 0.3 eV, the lowest energy that is looked at, so no onset is given. A clear window, in which it stays under 1 just above the plasmon, is looked for only where the plasmon lies under 5 eV.", "At 633 nm, by axis, ε is 5.4 + 13i along a, 9.9 + 27i along b and 6.1 + 31i along c. Depending on the polarisation, it reflects 42% along a, 54% along b and 58% along c, a contrast of 16 points.", "The absorption of a small sphere of it in water has no strong, clear peak between 0.5 and 5 eV, but rises to 60 μm² per μm³ by 5 eV. The sphere's plasmon needs ε₁ near −3.5 and a small ε₂.", "From 0.56 eV to 0.96 eV the crystal is hyperbolic: ε₁ is negative for one polarisation and positive for another, and in both larger in size than ε₂. The loss matters least at 0.84 eV, where ε is −36 + 29i along a, 26 + 19i along b and −13 + 22i along c. Its lower end is set by the positive ε₁, and just beyond it ε is 25 + 26i along b. Its upper end is set by the negative ε₁, and just beyond it ε is −21 + 22i along a."]}, "run_times": {"this_property": ["r²SCAN single point with independent-particle optics (6 atoms, 896 k-points, 224-point k-mesh for the optics, 76 bands, k·p interpolation between the k-points): 69 s on 4 vCPUs (AMD EPYC)."]}}